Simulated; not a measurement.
{"formula": "Cs3Pr3NpS8", "space_group": "R-3m", "property": "orbital make-up of the electronic states", "method": {"name": "r²SCAN+rVV10, with Löwdin's projections of the states", "program": "Our DFT code (and our DFT code for the ground state's spin–orbit coupling)", "known_error": "In our tests on 61 crystals, our DFT code and VASP agreed within 0.05 eV on a centre and 1 point on a share nine times in ten, but another choice of orbitals often changes a share by 10 to 60% of itself, and typically moves a centre by 0.1 eV, or by 0.3 for an early metal's d and 0.7 for a metal's p."}, "notes": ["Our DFT code projects the states on free atoms' orbitals, made orthogonal by Löwdin's method, and our own script averages over energy, so counts and shares are approximate.", "A shell's centre is the mean energy of the middle 80% of its filled states, over all its element's atoms, and its marks are the means around their 10% and 90% points. Its count includes its share of the bonds, so a formally empty shell has one too.", "Energies are from the valence-band top, and states are counted down to −12 eV, or −17 for Cs 5p, Pr 5d, Np 6d and S 3p. A shell may have gaps between its marks, so its centre is a mean and needn't be a level. Weight in a distant band can pull a mark far out, and the centre too.", "In reality the 5f states of Np are much changed by spin–orbit coupling and by correlation, which are left out, so their figures are only a rough guide.", "The shares of the highest filled and the lowest empty state are means over any states that are degenerate with them. Those within 0.3 eV can differ, since a flatter band nearby can outweigh that state.", "The rest of the states lies in shells that aren't named, such as most elements' outer s, or in no orbital, as between the atoms. Most metals' empty p shells aren't projected on, so their neighbours' counts and shares take in part of that weight.", "The empty d shell of Cs isn't projected on, so the other atoms' shares take in part of that weight.", "The d shells of Pr and Np are wide enough to take in part of the neighbours' states, so their weight in the filled states can be too high.", "These states are calculated without spin–orbit coupling, which would split Cs 5p.", "The remaining notes are on the crystal's structure and ground state.", "Pr is calculated as trivalent, with its 4f electrons held in the core, so their moment and levels are left out. Its PAW file is pslibrary's, regenerated with an added f projector that was set by agreement with VASP.", "A partly filled 5f shell has several states in r²SCAN, and a calculation can end in one that is up to 0.1 eV per atom above the lowest, with another gap and another ranking of the magnetic orders.", "The ground state's moments on neptunium are the spins alone, without the orbital moments that spin–orbit coupling brings. The real moments on neptunium, and their order, may be quite different, or they may vanish.", "r²SCAN puts the filled 5f levels of neptunium too high and the empty ones too low, so the real gap may be much wider than r²SCAN's.", "With spin–orbit coupling a gap in r²SCAN+rVV10 is usually too narrow, so it needn't be nearer the real one than the gap without.", "r²SCAN+rVV10 can choose the wrong magnetic order, or give one to a crystal that really has none."], "caution": "The crystal's structure or ground state is in some doubt; see the notes after the results.", "structure": {"cell": {"a": 8.36, "c": 24.471}, "sites": [["Cs", "9d", 0.5, 0, 0.5], ["Pr", "9e", 0.5, 0, 0], ["Np", "3a", 0, 0, 0], ["S", "6c", 0, 0, 0.2705], ["S", "18h", 0.1582, 0.8418, 0.0603]], "relaxed_in": "r²SCAN+rVV10", "starting_structure": "a calculated one from the Alexandria database"}, "values": {"filled_shells": {"Cs 5p": {"electrons_per_atom": 6.0, "centre_eV": -8.04, "lower_mark_eV": -8.5, "upper_mark_eV": -7.8}, "Pr 5d": {"electrons_per_atom": 1.7, "centre_eV": null, "lower_mark_eV": null, "upper_mark_eV": -1.3}, "Np 6d": {"electrons_per_atom": 2.3, "centre_eV": null, "lower_mark_eV": null, "upper_mark_eV": -1.6}, "Np 5f": {"electrons_per_atom": 3.9, "centre_eV": -0.55, "lower_mark_eV": -1.6, "upper_mark_eV": -0.1}, "S 3p": {"electrons_per_atom": 4.8, "centre_eV": -1.67, "lower_mark_eV": -2.6, "upper_mark_eV": -0.8}}, "shares_within_0.3_eV_of_the_valence_band_top_percent": {"Np 5f": 74, "S 3p": 23, "Pr 5d": 2, "the rest": 2}, "shares_within_0.3_eV_of_the_conduction_band_bottom_percent": {"Np 5f": 78, "S 3p": 10, "Pr 5d": 8, "the rest": 3}, "shares_of_the_highest_filled_state_percent": {"Np 5f": 69, "S 3p": 28, "Pr 5d": 1, "the rest": 2}, "shares_of_the_lowest_empty_state_percent": {"Np 5f": 80, "Pr 5d": 11, "S 3p": 6, "the rest": 3}}, "ground_state": {"method": "r²SCAN+rVV10", "program": "Our DFT code, and our DFT code for spin–orbit coupling", "energy_above_hull_meV_per_atom": 10, "magnetic_order_without_4f_moments": "antiferromagnetic", "kind_of_order_is_decided_in_this_method": false}, "notes_on_the_results": {"notes": ["Part of Pr 5d lies far down, among the s bands, which pull its lower mark down to −10.7 eV, and can pull its centre too, which comes out at −2.83 eV, so neither is given as a value.", "Part of Np 6d lies far down, among the s bands, which pull its lower mark down to −11.5 eV, and can pull its centre too, which comes out at −3.77 eV, so neither is given as a value.", "The highest energy at which Cs 5p holds most of the states is −7.75 eV, and the next band begins 4.55 eV above that.", "The remaining notes are on the crystal's structure and ground state.", "The magnetic order is undecided, since the states that were compared may fill their orbitals differently.", "The earlier builds can't add it with PAW files that hold 4f electrons in the core. The runs started from the ground state's moments, but not from its filling of the f orbitals, and may have ended in another. The two runs' gaps are 1.38 eV with the coupling and 1.54 eV without it, and the gap that is given adds that change to the ground state's own. The run with the coupling was started afresh, and also from the state without it. The starts ended within 0.1 meV per atom of each other, and the first is given."]}, "run_times": {"this_property": ["Our DFT code, r²SCAN+rVV10 single point with density of states (30 atoms, 48 k-points, 256-point k-mesh for the density of states, spin-polarised): 10 min on 16 vCPUs (Intel Xeon)."]}}